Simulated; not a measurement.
{"series": "Guests put into the same voids of amorphous Ru₄₆W₂₈N₂₆, in which only the guest changes", "guest": "Na", "host": "amorphous Ru₄₆W₂₈N₂₆", "what": "One extra Na atom, put in turn into each cell's roomiest void and the roomiest that lies 4.5 Å or more from that, and the lowest way that was found out of the place in which it comes to rest. That can be the site of a host atom, which it has pushed away. These are single hops, often uphill or with neighbours moving too, and not a path across the film.", "method": "Plane-wave PAW DFT in our DFT code, in neutral cells at the host's own lattice, with a Gaussian smearing of 0.1 eV and no vibrational terms. r²SCAN relaxed the atoms to about 0.025 eV/Å, and ran climbing-image elastic bands to 0.06, at the one k-point (¼, ¼, ¼) and without the program's default test that a top has only one unstable direction. Its energies are single points with a search for lower electronic states, on a shifted 2×2×2 mesh, with a smooth cutoff centred on 510 eV, and are extrapolated to no smearing. PBEsol and RPBE have the same structures, scaled to the host's volume in that functional, with no relaxation or search of their own, so a very low barrier can come out negative. They start from r²SCAN's state, or for a foreign guest from V to Ni afresh, with a moment on it.", "search": "The learned potential PET-MAD-S 1.6 let the guest fall, up to six times, to any lower state that it found within 2 Å or behind a barrier under 0.3 eV. It then pulled it in up to 16 directions until it rested in a well 2 Å or more away, and relaxed up to six of those paths. r²SCAN ran up to four of the lowest. From r²SCAN's start, another learned potential then made bands to up to 32 points around the guest, and r²SCAN ran up to three of the lowest. Where r²SCAN met a lower start, both searches proposed again from there, for up to six rounds in all. r²SCAN's lowest band from the last start that moves the guest 1.8 Å or more is given, with any that ends in a well preferred.", "definitions": "The solution energy is the cell's with the guest, less the host's and that of an atom of the guest's element. Where the host relaxed to a lower state once the guest was taken out, that state is the reference (host_settled_by_eV). The barrier is the path's top over its start, and the top over the element is the sum of those two. Any settling of the glass along the path counts in its top and end. An element's reference is its crystal, relaxed in each functional: body-centred cubic Na. A rate is (kT/h) exp(−barrier/kT), with that prefactor assumed, for a guest that is already at the start. It ignores the hop back, and so is no rate of diffusion. Neighbours lie within 0.45 Å of the sum of the two covalent radii. Charges and volumes are Bader's, and are null where the program warned of unstable basins at or beside the guest, and for Be, whose charges proved erratic. Moments are Hirshfeld's, and in a host that is otherwise no magnet a small one on the cell alone may be an artefact. atoms_near lists those within 3.6 Å of the guest, by their x, y and z from it in Å. band is at the one k-point, and gives each image's distance of the guest from its start in Å, and its energy in eV. Of the other bands, an unfinished one was usually stopped as too high, so its top is no saddle, and one to no well ends under 0.05 eV below its top. band's_warnings are the program's own codes. estimated_change_at_a_relaxed_volume_eV comes from the pressures and the bulk modulus, and isn't included in any value.", "lab_check": "This missed its check. It rests on three loose measurements of Cu's activation energy, with a mark of 25% on average. The last probably includes the energy of solution, and our mean top over the element is 58% under it. We found no value that we could use for amorphous Ta–N, Ta–Si–N, Ti–Si–N, W–N or a carbide. In 32 scored cases in metallic glasses the same barrier was on average 53% off, and too low in all. So these single hops' barriers and rates shouldn't be taken for those of long-range diffusion. No solution energy was checked.", "known_errors": "Sites differ, so in nitrides and carbides a case's mean solution energy has a standard error of about 0.24 eV (34% of its typical size), and its mean barrier one of 0.23 eV (18%). In other hosts those are 0.16 eV (26%) and 0.18 eV (16%). A missed path leaves a barrier too high, and a missed site leaves a solution energy too high and usually its barrier too low. A settling of the glass that no run exposed counts as binding, and leaves a solution energy too low. The later rounds of the search lowered the first round's top by over 0.1 eV in 161 of 791 voids. In 5% of hops the motion across the top is chiefly the host's, so the barrier of the guest's own step may differ. In 15 cases, a search twice as hard from another seed moved 90 solution energies by a mean of 0.24 eV (31% of their mean size): 22 down and 14 up by over 0.1 eV, and at worst by 2.0. It moved 88 barriers by a mean of 0.29 eV (22% of their mean size): 22 down and 24 up by over 0.1 eV, and at worst by 2.5. It moved those 15 cases' mean barriers by a mean of 0.16 eV (12% of their mean size). Going from the one k-point to the mesh moved 1309 barriers of voids and vacancies by a mean of 0.05 eV (5% of their mean size), and a 3×3×3 mesh then moved 16 voids' barriers by a mean of 0.02 eV (1% of their mean size). VASP's r²SCAN, on the same structures, differed from 23 barriers by a mean of 0.005 eV (0.5% of their mean size). The test of a top's order left 13 voids' barriers unchanged, 12 of them in metallic glasses. Three more, in trial cells of nitrides, gave no comparison, as the repeat found a lower start. No larger cell was tried.", "the_host": {"cells": "3 periodic cells with no surface, chosen from four or five for a low energy and no strong Bragg peak, though so small a cell can be partly ordered or demixed. Learned potentials quenched them from the melt (NEP89, under 1 GPa, at about 9 and 30 K/ps; PET-MAD-S 1.6 at about 200 K/ps), with springs to keep hot anions from pairing. The learned PET-MAD-S 1.6 annealed each briefly and kept whichever of 400 or more local disturbances, swaps of unlike atoms among them, lowered it, and r²SCAN relaxed it to about zero stress. Such a glass can still settle further, and a deposited film can be more porous, less pure or crystalline.", "atoms_in_a_cell": {"N": 28, "Ru": 50, "W": 30}, "in_r²SCAN_without_spin": {"density_g_cm3": 13.04, "one_cell's_rough_bulk_modulus_GPa": 260, "states_at_the_Fermi_level_per_eV_and_atom": 0.58, "mean_Bader_charges_e": {"N": -1.32, "Ru": -0.07, "W": 1.34}}}, "over_the_voids": {"solution_energy_eV": {"count": 6, "mean": {"PBEsol": 0.69, "RPBE": 0.82}, "r²SCAN's_range": [-0.64, 1.74], "r²SCAN's_standard_error": 0.45, "methods'_agreement_beyond_0.05_eV": {"on_each_member's_sign": {"agree": 5, "disagree": 0, "too_close_to_tell": 1}, "on_each_pair's_order": {"agree": 13, "disagree": 1, "too_close_to_tell": 1}}}, "barrier_eV": {"count": 6, "mean": {"r²SCAN": 1.56, "PBEsol": 1.48, "RPBE": 1.41}, "r²SCAN's_standard_error": 0.19, "methods'_agreement_beyond_0.05_eV": {"on_each_member's_sign": {"agree": 6, "disagree": 0}, "on_each_pair's_order": {"agree": 12, "disagree": 1, "too_close_to_tell": 2}}}, "top_over_the_element_eV": {"count": 6, "mean": {"r²SCAN": 2.02, "PBEsol": 2.17, "RPBE": 2.23}, "r²SCAN's_range": [0.57], "r²SCAN's_standard_error": 0.52, "methods'_agreement_beyond_0.05_eV": {"on_each_member's_sign": {"agree": 6, "disagree": 0}, "on_each_pair's_order": {"agree": 14, "disagree": 1}}}}, "voids": [{"cell": 1, "solution_energy_eV": {"r²SCAN": -0.64, "PBEsol": -0.45, "RPBE": -0.16}, "barrier_eV": {"PBEsol": 1.3, "RPBE": 1.12}, "top_over_the_element_eV": {"r²SCAN": 0.57, "PBEsol": 0.86, "RPBE": 0.96}, "end_over_start_eV": {"r²SCAN": 0.83, "PBEsol": 0.69, "RPBE": 0.7}, "log10_of_the_hop's_rate_per_s": {"100 °C": {"r²SCAN": -3.4, "PBEsol": -4.7, "RPBE": -2.2, "spread": 2.5}, "400 °C": {"r²SCAN": 4.1, "PBEsol": 3.4, "RPBE": 4.8, "spread": 1.4}}, "host_settled_by_eV": {"r²SCAN": 0.04}, "in_r²SCAN": {"start's_distance_from_the_void_Å": 0.5, "at_the_start": {"neighbours": {"N": {"count": 7, "shortest_Å": 2.26, "mean_Å": 2.49}, "Ru": {"count": 3, "shortest_Å": 2.97, "mean_Å": 3.07}, "W": {"count": 6, "shortest_Å": 2.8, "mean_Å": 3.09}}, "charge_e": 0.84, "volume_Å³": 6.8, "moment_μB": 0.0}, "host_atoms_displaced_over_1_Å_at_the_start": {}, "rise_in_the_cell's_pressure_on_insertion_GPa": 1.09, "estimated_change_at_a_relaxed_volume_eV": {"solution_energy": -0.04, "barrier": -0.07}, "at_the_top": {"neighbours": {"N": {"count": 6, "shortest_Å": 2.09, "mean_Å": 2.44}, "Ru": {"count": 2, "shortest_Å": 2.93, "mean_Å": 3.04}, "W": {"count": 6, "shortest_Å": 2.55, "mean_Å": 3.17}}, "charge_e": 0.82, "volume_Å³": 6.9, "moment_μB": 0.0}, "moving_most_across_the_top": "the guest", "at_the_end": {"neighbours": {"N": {"count": 5, "shortest_Å": 2.21, "mean_Å": 2.43}, "Ru": {"count": 5, "shortest_Å": 2.58, "mean_Å": 3.04}, "W": {"count": 5, "shortest_Å": 2.86, "mean_Å": 3.07}}, "charge_e": 0.81, "volume_Å³": 6.8, "moment_μB": 0.0}, "jump_Å": 3.46, "neighbours_left_behind": 11, "other_atoms_that_moved_over_1_Å": ["N 1.0"], "band": [[0.0, 0.0], [0.0, 0.32], [0.0, -0.02], [0.5, 0.36], [1.1, 0.88], [1.8, 1.18], [2.2, 1.25], [2.8, 1.08], [3.2, 0.9], [3.5, 0.83]], "band's_warnings": ["neb_end_point"], "other_bands'_tops_eV": ["1.36", "2.56 (unfinished)", "4.45 (unfinished)"], "moved_with_spin": false, "rise_in_the_cell's_pressure_from_start_to_top_GPa": 0.89}}, {"cell": 1, "barrier_eV": {"PBEsol": 1.72, "RPBE": 1.51}, "end_over_start_eV": {"PBEsol": 1.25, "RPBE": 0.94}, "log10_of_the_hop's_rate_per_s": {"100 °C": {"r²SCAN": -9.7, "PBEsol": -10.3, "RPBE": -7.5, "spread": 2.8}, "400 °C": {"r²SCAN": 0.6, "PBEsol": 0.3, "RPBE": 1.8, "spread": 1.5}}, "in_r²SCAN": {"start's_distance_from_the_void_Å": 0.3, "at_the_start": {"neighbours": {"N": {"count": 5, "shortest_Å": 2.21, "mean_Å": 2.38}, "Ru": {"count": 4, "shortest_Å": 2.61, "mean_Å": 2.91}, "W": {"count": 7, "shortest_Å": 3.08, "mean_Å": 3.28}}, "charge_e": 0.82, "volume_Å³": 6.9, "moment_μB": 0.0}, "host_atoms_displaced_over_1_Å_at_the_start": {}, "rise_in_the_cell's_pressure_on_insertion_GPa": 1.37, "estimated_change_at_a_relaxed_volume_eV": {"solution_energy": -0.03, "barrier": -0.04}, "at_the_top": {"neighbours": {"N": {"count": 4, "shortest_Å": 2.13, "mean_Å": 2.17}, "Ru": {"count": 5, "shortest_Å": 2.86, "mean_Å": 3.09}, "W": {"count": 4, "shortest_Å": 2.64, "mean_Å": 2.82}}, "charge_e": 0.81, "volume_Å³": 6.4, "moment_μB": 0.0}, "moving_most_across_the_top": "the guest", "at_the_end": {"neighbours": {"N": {"count": 4, "shortest_Å": 2.18, "mean_Å": 2.24}, "Ru": {"count": 5, "shortest_Å": 2.69, "mean_Å": 2.98}, "W": {"count": 5, "shortest_Å": 2.72, "mean_Å": 2.91}}, "charge_e": 0.8, "volume_Å³": 6.2, "moment_μB": 0.0}, "jump_Å": 2.57, "neighbours_left_behind": 10, "other_atoms_that_moved_over_1_Å": [], "band": [[0.0, 0.0], [0.4, 0.23], [0.8, 0.78], [1.4, 1.4], [1.9, 1.6], [2.2, 1.54], [2.4, 1.47], [2.5, 1.36], [2.5, 1.16], [2.6]], "other_bands'_tops_eV": ["1.64", "1.64", "1.70", "1.70"], "proposed_paths_that_gave_no_band": 1, "moved_with_spin": false, "rise_in_the_cell's_pressure_from_start_to_top_GPa": 0.67}}, {"cell": 2, "log10_of_the_hop's_rate_per_s": {"100 °C": {"r²SCAN": -19.6, "PBEsol": -13.4, "RPBE": -18.4, "spread": 6.2}, "400 °C": {"r²SCAN": -4.9, "PBEsol": -1.5, "RPBE": -4.2, "spread": 3.4}}, "in_r²SCAN": {"start's_distance_from_the_void_Å": 1.1, "at_the_start": {"neighbours": {"N": {"count": 3, "shortest_Å": 2.32, "mean_Å": 2.49}, "Ru": {"count": 8, "shortest_Å": 2.65, "mean_Å": 2.92}, "W": {"count": 3, "shortest_Å": 2.77, "mean_Å": 2.99}}, "charge_e": 0.77, "volume_Å³": 6.7, "moment_μB": 0.0}, "host_atoms_displaced_over_1_Å_at_the_start": {"N": 2, "Ru": 1}, "rise_in_the_cell's_pressure_on_insertion_GPa": 4.51, "estimated_change_at_a_relaxed_volume_eV": {"solution_energy": -0.35, "barrier": 0.1}, "at_the_top": {"neighbours": {"N": {"count": 3, "shortest_Å": 2.12, "mean_Å": 2.26}, "Ru": {"count": 6, "shortest_Å": 2.48, "mean_Å": 2.68}, "W": {"count": 4, "shortest_Å": 3.25, "mean_Å": 3.37}}, "charge_e": 0.78, "volume_Å³": 6.4, "moment_μB": 0.0}, "moving_most_across_the_top": "Ru, 2.6 Å from the guest", "at_the_end": {"neighbours": {"N": {"count": 3, "shortest_Å": 2.21, "mean_Å": 2.23}, "Ru": {"count": 8, "shortest_Å": 2.66, "mean_Å": 2.87}, "W": {"count": 5, "shortest_Å": 2.81, "mean_Å": 3.21}}, "charge_e": 0.79, "volume_Å³": 6.2, "moment_μB": 0.0}, "jump_Å": 3.06, "neighbours_left_behind": 9, "other_atoms_that_moved_over_1_Å": ["Ru 2.8", "Ru 1.6", "W 1.4", "N 1.1"], "band": [[0.0, 0.0], [0.1, 0.4], [0.5, 0.94], [1.5, 1.59], [2.1, 2.38], [2.3, 2.32], [2.5, 2.13], [2.8, 1.83], [2.9, 1.61], [3.0, 0.9], [3.1, 0.9]], "band's_warnings": ["neb_end_point"], "other_bands'_tops_eV": ["3.07", "4.68 (unfinished)"], "moved_with_spin": false, "rise_in_the_cell's_pressure_from_start_to_top_GPa": -0.72}}, {"cell": 2, "solution_energy_eV": {"r²SCAN": 1.74, "PBEsol": 1.89, "RPBE": 2.01}, "barrier_eV": {"r²SCAN": 1.25, "PBEsol": 1.16, "RPBE": 1.05}, "top_over_the_element_eV": {"r²SCAN": 2.99, "PBEsol": 3.05, "RPBE": 3.06}, "end_over_start_eV": {"r²SCAN": 0.28, "PBEsol": 0.31, "RPBE": 0.15}, "log10_of_the_hop's_rate_per_s": {"100 °C": {"r²SCAN": -4.0, "PBEsol": -2.7, "RPBE": -1.2, "spread": 2.8}, "400 °C": {"r²SCAN": 3.8, "PBEsol": 4.5, "RPBE": 5.3, "spread": 1.5}}, "in_r²SCAN": {"start's_distance_from_the_void_Å": 0.2, "at_the_start": {"neighbours": {"N": {"count": 4, "shortest_Å": 2.06, "mean_Å": 2.33}, "Ru": {"count": 8, "shortest_Å": 2.38, "mean_Å": 2.9}, "W": {"count": 4, "shortest_Å": 2.84, "mean_Å": 3.05}}, "charge_e": 0.77, "volume_Å³": 5.9, "moment_μB": 0.0}, "host_atoms_displaced_over_1_Å_at_the_start": {}, "rise_in_the_cell's_pressure_on_insertion_GPa": 2.65, "estimated_change_at_a_relaxed_volume_eV": {"solution_energy": -0.12, "barrier": -0.06}, "at_the_top": {"neighbours": {"N": {"count": 4, "shortest_Å": 2.0, "mean_Å": 2.31}, "Ru": {"count": 7, "shortest_Å": 2.36, "mean_Å": 2.8}, "W": {"count": 4, "shortest_Å": 2.91, "mean_Å": 3.18}}, "charge_e": 0.78, "volume_Å³": 6.0, "moment_μB": 0.0}, "moving_most_across_the_top": "W, 3.0 Å from the guest", "at_the_end": {"neighbours": {"N": {"count": 4, "shortest_Å": 2.19, "mean_Å": 2.4}, "Ru": {"count": 8, "shortest_Å": 2.58, "mean_Å": 2.97}, "W": {"count": 3, "shortest_Å": 2.81, "mean_Å": 3.08}}, "charge_e": 0.8, "volume_Å³": 6.6, "moment_μB": 0.0}, "jump_Å": 2.07, "neighbours_left_behind": 6, "other_atoms_that_moved_over_1_Å": ["W 1.8", "Ru 1.0"], "band": [[0.0, 0.0], [0.1, 0.01], [0.3, 0.56], [0.6], [0.9, 0.9], [1.3, 0.44], [1.8, 0.29], [2.0, 0.27], [2.0, 0.22], [2.0, 0.16], [2.1, 0.18]], "band's_warnings": ["neb_end_point"], "other_bands'_tops_eV": ["1.11", "1.56 (unfinished)", "1.80 (unfinished)", "2.96 (unfinished)", "4.29 (unfinished)"], "moved_with_spin": false, "rise_in_the_cell's_pressure_from_start_to_top_GPa": 0.61}}, {"cell": 3, "doubts": ["Some of these results are doubtful; see the notes after them."], "solution_energy_eV": {"r²SCAN": -0.39, "PBEsol": -0.33, "RPBE": 0.04}, "barrier_eV": {"r²SCAN": 1.61, "PBEsol": 1.59, "RPBE": 1.31}, "top_over_the_element_eV": {"r²SCAN": 1.22, "PBEsol": 1.26, "RPBE": 1.35}, "end_over_start_eV": {"r²SCAN": 1.5, "PBEsol": 1.48}, "log10_of_the_hop's_rate_per_s": {"100 °C": {"r²SCAN": -8.9, "PBEsol": -8.6, "RPBE": -4.8, "spread": 4.1}, "400 °C": {"r²SCAN": 1.1, "PBEsol": 1.2, "RPBE": 3.4, "spread": 2.3}}, "host_settled_by_eV": {"r²SCAN": 0.34}, "in_r²SCAN": {"start's_distance_from_the_void_Å": 0.3, "at_the_start": {"neighbours": {"N": {"count": 5, "shortest_Å": 2.27, "mean_Å": 2.46}, "Ru": {"count": 5, "shortest_Å": 2.61, "mean_Å": 2.95}, "W": {"count": 4, "shortest_Å": 2.83, "mean_Å": 3.0}}, "charge_e": 0.81, "volume_Å³": 6.7, "moment_μB": 0.0}, "host_atoms_displaced_over_1_Å_at_the_start": {"N": 1}, "rise_in_the_cell's_pressure_on_insertion_GPa": 1.0, "estimated_change_at_a_relaxed_volume_eV": {"solution_energy": -0.04, "barrier": -0.2}, "at_the_top": {"neighbours": {"N": {"count": 3, "shortest_Å": 2.34, "mean_Å": 2.35}, "Ru": {"count": 4, "shortest_Å": 2.84, "mean_Å": 3.19}, "W": {"count": 6, "shortest_Å": 2.69, "mean_Å": 3.17}}, "charge_e": 0.81, "volume_Å³": 7.8, "moment_μB": 0.0}, "moving_most_across_the_top": "the guest", "at_the_end": {"neighbours": {"N": {"count": 4, "shortest_Å": 2.44, "mean_Å": 2.5}, "Ru": {"count": 2, "shortest_Å": 2.83, "mean_Å": 3.03}, "W": {"count": 7, "shortest_Å": 2.74, "mean_Å": 3.15}}, "charge_e": 0.8, "volume_Å³": 7.6, "moment_μB": 0.0}, "jump_Å": 2.07, "neighbours_left_behind": 7, "other_atoms_that_moved_over_1_Å": ["Ru 1.5", "W 1.2", "Ru 1.1"], "band": [[0.0, 0.0], [0.0, -0.02], [0.0, 0.26], [0.1, 0.64], [0.1, 0.88], [0.1, 1.1], [0.2, 1.38], [0.3, 1.38], [1.1, 1.5], [2.1, 1.38]], "band's_warnings": ["neb_end_point"], "other_bands'_tops_eV": ["4.02 (unfinished)", "4.53 (unfinished)", "4.85 (unfinished)"], "proposed_paths_that_gave_no_band": 1, "moved_with_spin": false, "rise_in_the_cell's_pressure_from_start_to_top_GPa": 2.17}, "notes_on_the_results": {"doubts": ["The host settled by 0.3 eV around this guest, so its cell is no longer quite the one that other guests met."]}}, {"cell": 3, "doubts": ["Some of these results are doubtful; see the notes after them."], "solution_energy_eV": {"PBEsol": 1.2, "RPBE": 1.43}, "barrier_eV": {"RPBE": 1.15}, "top_over_the_element_eV": {"PBEsol": 2.33, "RPBE": 2.58}, "end_over_start_eV": {"PBEsol": 0.65, "RPBE": 0.64}, "log10_of_the_hop's_rate_per_s": {"100 °C": {"r²SCAN": -3.1, "PBEsol": -2.4, "RPBE": -2.7, "spread": 0.7}, "400 °C": {"r²SCAN": 4.3, "PBEsol": 4.7, "RPBE": 4.5, "spread": 0.4}}, "host_settled_by_eV": {"r²SCAN": 0.34}, "in_r²SCAN": {"start's_distance_from_the_void_Å": 0.5, "at_the_start": {"neighbours": {"N": {"count": 3, "shortest_Å": 2.15, "mean_Å": 2.33}, "Ru": {"count": 7, "shortest_Å": 2.61, "mean_Å": 2.86}, "W": {"count": 3, "shortest_Å": 2.58, "mean_Å": 2.75}}, "charge_e": 0.76, "volume_Å³": 6.2, "moment_μB": 0.0}, "host_atoms_displaced_over_1_Å_at_the_start": {"N": 1}, "rise_in_the_cell's_pressure_on_insertion_GPa": 1.62, "estimated_change_at_a_relaxed_volume_eV": {"solution_energy": -0.08, "barrier": -0.02}, "at_the_top": {"neighbours": {"N": {"count": 2, "shortest_Å": 2.23, "mean_Å": 2.26}, "Ru": {"count": 6, "shortest_Å": 2.57, "mean_Å": 2.74}, "W": {"count": 2, "shortest_Å": 2.58, "mean_Å": 2.78}}, "charge_e": 0.76, "volume_Å³": 6.6, "moment_μB": 0.0}, "moving_most_across_the_top": "Ru, 3.8 Å from the guest", "at_the_end": {"neighbours": {"N": {"count": 2, "shortest_Å": 2.16, "mean_Å": 2.31}, "Ru": {"count": 8, "shortest_Å": 2.66, "mean_Å": 2.93}, "W": {"count": 4, "shortest_Å": 2.87, "mean_Å": 3.09}}, "charge_e": 0.76, "volume_Å³": 6.7, "moment_μB": 0.0}, "jump_Å": 2.42, "neighbours_left_behind": 6, "other_atoms_that_moved_over_1_Å": ["Ru 2.5"], "band": [[0.0, 0.0], [0.2, 0.23], [0.6, 0.48], [0.7, 1.04], [0.8, 1.13], [0.8, 1.18], [0.9, 1.13], [1.2, 1.13], [1.9, 0.94], [2.4, 0.68]], "other_bands'_tops_eV": ["1.33", "1.97 (unfinished)", "2.50 (unfinished)", "1.95 (unfinished)"], "moved_with_spin": false, "rise_in_the_cell's_pressure_from_start_to_top_GPa": 0.29}, "notes_on_the_results": {"doubts": ["The motion across the top is chiefly that of other atoms, so the barrier of the hopping atom's own step may differ.", "The host settled by 0.3 eV around this guest, so its cell is no longer quite the one that other guests met."]}}], "run_times": ["a search for paths on the learned potential PET-MAD-S 1.6 (109 atoms): 4,098 s on 16 vCPUs (Intel Xeon).", "r²SCAN relaxations and elastic bands in our DFT code, for a guest in a void, 14 runs (109 atoms): 41 to 132 s each on one H100.", "searches for saddles and their ends with a learned potential, and not DFT, 6 runs (109 atoms): 34 to 94 s each on one shared H100.", "searches for lower electronic states, and single points in r²SCAN, PBEsol and RPBE, in our DFT code, 10 runs (108 to 109 atoms): 38 to 113 s each on one H100.", "a search for paths on the learned potential PET-MAD-S 1.6, 2 runs (109 atoms): 1,465 to 1,732 s each on 4 vCPUs (AMD EPYC).", "r²SCAN relaxation of an element's crystal in our DFT code (1 atoms): 8 s on 8 vCPUs (AMD EPYC).", "PBEsol relaxation of an element's crystal in our DFT code (1 atoms): 6 s on 8 vCPUs (AMD EPYC).", "RPBE relaxation of an element's crystal in our DFT code (1 atoms): 7 s on 8 vCPUs (AMD EPYC).", "searches for lower electronic states, and single points in r²SCAN, PBEsol and RPBE, in our DFT code, 2 runs (108 atoms): 39 to 40 s each on one H200."]}